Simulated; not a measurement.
{"formula": "La2NiRuB2N2", "space_group": "P-4m2", "property": "Mössbauer parameters", "of": {"nucleus": "99Ru"}, "method": {"name": "r²SCAN", "program": "dft", "known_error": "In our tests its isomer shifts missed 11 measured ones by 0.06 mm/s on average, of a range of 1.9."}, "notes": ["The parameters are for atoms at rest. Velocities are for the γ ray of 89.4 keV. The coupling is eQVzz, for the excited level's tabulated quadrupole moment Q of +231 mb (Stone, IAEA, INDC(NDS)-0833, 2021).", "The isomer shift is against Ru metal, from the density at the nucleus by a straight line that is fitted to the measured shifts of 11 sites. Four of those are complex ions, which we calculated in salts of our own choice. We haven't compared this nucleus's calculated couplings with measured ones."], "structure": {"cell": {"a": 3.767, "c": 7.587}, "sites": [["La", "2g", 0, 0.5, 0.3255], ["Ni", "1a", 0, 0, 0], ["Ru", "1b", 0.5, 0.5, 0], ["B", "2g", 0, 0.5, 0.8552], ["N", "2g", 0, 0.5, 0.6598]], "relaxed_in": "r²SCAN", "starting_structure": "a calculated one from the Open Quantum Materials Database"}, "values": {"sites": {"Ru": {"isomer_shift_mm_per_s": 0.01, "quadrupole_coupling_mm_per_s": 1.12, "Vzz_1e21_V_per_m2": 14.4, "asymmetry": 0, "Vzz_axis": "along c"}}}, "ground_state": {"method": "r²SCAN", "program": "dft", "energy_above_hull_meV_per_atom": 0, "magnetic_order": "none"}, "notes_on_the_results": {"notes": ["By Löwdin's projections, Ru's d orbitals hold 7.36 electrons, and dxy + dx²−y² − (dxz + dyz)/2 − dz² is −0.30, with z along the axis of Vzz. These counts move charge from anions to cations, so they compare only between sites with like neighbours, and to about 0.03 electron. A positive imbalance makes Vzz more positive, but uneven p orbitals, which aren't counted, often outweigh it."]}, "run_times": {"this_property": ["r²SCAN single point with electric field gradients (8 atoms, 3,584 k-points): 21 s on 16 vCPUs (AMD EPYC).", "r²SCAN single point with electric field gradients (8 atoms, 1,728 k-points): 34 s on 4 vCPUs (AMD EPYC).", "r²SCAN single point (8 atoms, 784 k-points): 25 s on 4 vCPUs (AMD EPYC).", "Together these used 9.5 vCPU-minutes."]}}